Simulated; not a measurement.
{"formula": "BaSr4Ca15", "space_group": "P4/mmm", "property": "magnetic moments under pressure", "method": {"name": "r²SCAN, from cells of slightly less and more volume with the shape and atoms relaxed, at 0 K", "program": "dft", "known_error": "In our tests of r²SCAN on three strongly magnetic metals, the net moment's fall with pressure was within 12% of the measured one in two of them, but three times too small in YFe₂, and in 29 crystals whose d ln m/d ln V was 1 or more, another meta-GGA found no magnetic order in half, and typically differed by a factor of two in the rest."}, "caution": "Some of these results are doubtful; see the notes after them.", "values": {"log_moment_slope_with_log_volume": 0.26, "hydrostatic_bulk_modulus_GPa": 15.5}, "structure": {"cell": {"a": 5.726, "c": 28.559}, "sites": [["Ba", "1a", 0, 0, 0], ["Sr", "2g", 0, 0, 0.2014], ["Sr", "2g", 0, 0, 0.4004], ["Ca", "1c", 0.5, 0.5, 0], ["Ca", "2e", 0, 0.5, 0.5], ["Ca", "2h", 0.5, 0.5, 0.202], ["Ca", "2h", 0.5, 0.5, 0.4005], ["Ca", "4i", 0, 0.5, 0.1027], ["Ca", "4i", 0, 0.5, 0.301]], "relaxed_in": "r²SCAN", "starting_structure": "a calculated one from the Alexandria database"}, "ground_state": {"method": "r²SCAN", "program": "dft", "energy_above_hull_meV_per_atom": 23, "magnetic_order": "antiferromagnetic"}, "notes_on_the_results": {"notes": ["With 2% less and more volume (steps of 0.02 in ln V), and the shape and atoms relaxed, in the same magnetic order, the pressure changes by +0.32 and −0.30 GPa, which is a bulk modulus of 15.5 GPa. Each 1% of volume changes a by 0.33% and c by 0.35%.", "The integral of the spin density's size, which is 0.29 μB per atom, changes by −0.58% when squeezed and by +0.45% when stretched, so d ln m/d ln V is 0.26.", "Its elastic constants didn't settle whether the structure is mechanically stable, and these results are for it with its symmetry kept.", "The remaining notes are on the crystal's structure and ground state.", "DFT often gives a metal weak moments that the real one lacks, so this one's may not be real."]}, "run_times": {"this_property": ["r²SCAN relaxation in a fixed cell, 7 runs (40 atoms, 50 k-points, spin-polarised): from 4.2 min to 9.8 min (both of those: 3 steps) on 16 vCPUs, summing to 45 min."]}}